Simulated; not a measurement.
{"molecule": "SeO2Cl2", "what": "The cross section and rate for the ionisation of dichlorodioxoselenium by electrons, with its polarisability, in the gas", "formula": "Cl2O2Se", "about": "Each species is calculated as one molecule in vacuum, in its lowest form found. Molecules are chosen to fill series, and some have never been made.", "series": ["The ions of MO2Cl2, in the gas", "The ions of SeO2X2, in the gas", "The ions of SeOₙCl2, in the gas", "The ions of SeO2Clₙ, in the gas"], "method": {"structure": "The lowest form found of the neutral, a singlet, from starts that the learned potential OrbMol-v2 proposed. It was relaxed in ωB97X-D3(BJ), in PySCF.", "cross_section": "The binary-encounter-Bethe (BEB) model of Kim and Rudd (Phys. Rev. A 50, 3954), a formula with no fitted constant, on the binding and kinetic energies of Hartree–Fock orbitals from PySCF 2.15.1. Those are in def2-TZVP. The level with the largest share (82%) of the orbital that ωB97X-D3(BJ)'s ion lacks is moved to ωB97M-V's vertical ionisation energy, as is any that lies above that, and the others keep Hartree–Fock's energies, which are often too deep. The rates depend strongly on those levels, so they're rougher than the peak. It's the total over all the ions that a collision gives, but leaves out excitation followed by autoionisation. Orbitals of like energies are listed together. Atoms beyond Ne have that basis uncontracted, and SBKJC core potentials, after Huo and Kim (Chem. Phys. Lett. 319, 576). Ionisation from those cores is left out.", "on_G₀W₀'s_levels": "The same sum, on ωB97X-D3(BJ)'s orbitals in that basis, with their binding energies from PySCF's G₀W₀ (density-fitted, by analytic continuation), and with no level moved. Each estimates a band of the photoelectron spectrum, without spin–orbit coupling, though beyond about 20 eV a real band often breaks up into satellites. Levels that DFT puts deeper than 40 eV only keep DFT's energies, and are marked so. A level's make-up is Löwdin's, in the free atoms' orbitals.", "dipole_and_polarisability": "ωB97M-V without its VV10 term, in PySCF, with all electrons in x2c-TZVPPall and diffuse functions. The polarisability is the electronic part alone, from the dipole in small static fields."}, "checks_against_measurements": ["On 13 measured peak cross sections of main-group molecules (etchants, CO2 and halides of Si, Ga, Ge and Sn), BEB on Hartree–Fock's levels is off by a mean of 1.54 Å² (20.6%), and it misses the limits that were set beforehand (20% in values, 50% in their differences, and 85% of those with the right sign). Its mean signed error is -9.8%, and its largest is 3.71 Å². Its differences between related molecules are 38% off, and 10 of the 11 that are clearly not zero have the right sign. On those 13, BEB on G₀W₀'s levels is off by 22.7%, and misses the limits too. On 7 more (alcohols, oxides of nitrogen and C2H2), which are too few to judge, the two are off by 12.5% and 20.6%, or 16.1% and 19.5% with a rough value for SiMe4.", "The rates, and the cross sections away from the peak, aren't checked.", "On 240 measured photoelectron bands up to 20 eV, of 50 small closed-shell molecules with no metal (matched in order), G₀W₀ is off by a mean of 0.24 eV (1.6%) and at most 1.0 eV, which passes the limit of 3% that was set beforehand. On 58 measured first bands of closed shells, many with heavy atoms, G₀W₀ is off by a mean of 0.15 eV (1.3%) and at most 0.5 eV, which passes the limit of 3% that was set beforehand. Radicals' aren't checked.", "On 16 measured polarisabilities (of hydrides, halides, three metallocenes and OsO4), ωB97M-V is off by a mean of 0.31 Å³ (3.6%), which passes the limit of 6% that was set beforehand, as do its trends. It had no case like this one, so this counts as unchecked."], "vertical_ionisation_energy_eV": {"ωB97M-V": 12.11, "PBE0-D3(BJ)": 11.86, "r²SCAN-D4": 11.6, "B2GP-PLYP-D3(BJ)": 12.27, "CCSD(T)": 12.13}, "Hartree–Fock_orbitals_[binding_eV,kinetic_eV,electrons]": [[13.8, 42.4, 2], [13.9, 33.7, 2], [13.9, 50.3, 2, "moved to the ionisation energy"], [14.1, 38.7, 2], [14.4, 46.8, 2], [14.8, 41.9, 2], [15.2, 41.2, 2], [15.3, 29.7, 2], [17.8, 49.4, 2], [18.6, 39.6, 2], [19.0, 28.5, 2], [24.2, 39.3, 2], [31.5, 14.9, 2], [32.5, 21.6, 2], [36.8, 72.6, 2], [39.3, 51.6, 2], [560.8, 794.7, 4]], "BEB_cross_section_Å²": {"15 eV": 0.389, "20 eV": 2.46, "30 eV": 5.98, "50 eV": 9.35, "70 eV": 10.4, "100 eV": 10.5, "200 eV": 8.68, "500 eV": 5.24, "1000 eV": 3.21}, "its_peak": {"eV": 86, "Å²": 10.6}, "BEB_rate_coefficient_for_Maxwellian_electrons_m³_per_s": {"kT = 2 eV": {"value": 6.8e-17, "with_the_methods'_highest_and_lowest_ionisation_energies": [6.6e-17, 7.6e-17]}, "kT = 3 eV": {"value": 9e-16, "with_the_methods'_highest_and_lowest_ionisation_energies": [8.8e-16, 9.6e-16]}, "kT = 5 eV": {"value": 8.4e-15, "with_the_methods'_highest_and_lowest_ionisation_energies": [8.4e-15, 8.7e-15]}, "kT = 10 eV": {"value": 5.7e-14, "with_the_methods'_highest_and_lowest_ionisation_energies": [5.7e-14, 5.8e-14]}}, "on_G₀W₀'s_levels": {"G₀W₀_levels_[binding_eV,kinetic_eV,electrons,make-up]": [[12.3, 58.3, 2, "80% O 2p"], [12.4, 51.2, 2, "64% O 2p, 35% Cl 3p"], [12.7, 40.4, 2, "62% Cl 3p, 37% O 2p"], [13.1, 33.8, 2, "75% Cl 3p, 23% O 2p"], [13.1, 52.4, 2, "73% O 2p, 24% Cl 3p"], [13.7, 35.3, 4, "66% Cl 3p, 32% O 2p"], [14.0, 25.8, 2, "89% Cl 3p"], [16.2, 52.0, 2, "57% O 2p"], [16.9, 40.9, 2, "40% O 2p, 23% Se 4p"], [17.4, 26.1, 2, "38% Cl 3p, 33% Se 4p"], [21.5, 41.1, 2, "24% O 2s, 23% Cl 3s"], [26.9, 15.1, 2, "87% Cl 3s"], [27.7, 24.6, 2, "66% Cl 3s"], [31.0, 73.0, 2, "73% O 2s, 23% Se 4p"], [33.7, 46.0, 2, "47% O 2s, 37% Se 4s"], [524.3, 793.9, 4, "100% O 1s", "DFT's"]], "BEB_cross_section_Å²": {"15 eV": 0.904, "20 eV": 3.51, "30 eV": 7.48, "50 eV": 11.2, "70 eV": 12.2, "100 eV": 12.1, "200 eV": 9.84, "500 eV": 5.88, "1000 eV": 3.58}, "its_peak": {"eV": 81, "Å²": 12.2}, "BEB_rate_coefficient_for_Maxwellian_electrons_m³_per_s": {"kT = 2 eV": 1.2e-16, "kT = 3 eV": 1.4e-15, "kT = 5 eV": 1.2e-14, "kT = 10 eV": 7.3e-14}, "agreement": "Its first level, at 12.27 eV, is 1% above ωB97M-V's vertical ionisation energy. Its peak is 16% above that on Hartree–Fock's levels, and its rate at kT = 3 eV is 54% above theirs."}, "in_ωB97M-V": {"dipole_moment_D": 2.31, "mean_polarisability_Å³": 9.77}, "atoms_in_ωB97X-D3(BJ)_Å": "Se 0.000 0.000 0.000; O 1.037 -1.007 -0.641; O 0.312 1.536 0.211; Cl -0.635 -0.809 1.866; Cl -1.829 -0.157 -1.081", "run_times": ["ωB97X-D3(BJ) relaxations of a neutral species, with its vibrations, and its single points in four functionals and with spin–orbit coupling, and its ions at that structure, its Hartree–Fock orbitals and its dipole in small fields, in PySCF (5 atoms): 640 s on 4 vCPUs (AMD EPYC).", "ωB97X-D3(BJ) single points of a neutral and its cation, with the neutral's Hartree–Fock orbitals and G0W0 levels, in PySCF (5 atoms): 76 s on 4 vCPUs (AMD EPYC)."]}